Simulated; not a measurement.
{"formula": "Cd2Si2As3P", "space_group": "C2", "property": "infrared spectrum", "method": {"name": "r²SCAN, from the harmonic vibrations at Γ and the Born charges", "program": "dft", "known_error": "In our tests of r²SCAN on 200 measured infrared and Raman lines of 41 crystals, half of the frequencies were within 1.6% and nine in ten within 7%, soft ones worst, but no intensity was compared with a measurement."}, "notes": ["By symmetry, the optical modes are 10A + 11B, seen in both Raman and infrared spectra.", "The lines are at their harmonic, transverse frequencies. Stability away from Γ wasn't calculated. Only some are described one by one, mostly the strongest. Intensities are areas, averaged over directions and for a mole of the formula as it's written. A relative one has the largest as 100. Brackets give the direction of the field that is absorbed. Only the main shares of the kinetic energy are given. A line with no motion named may still stretch bonds.", "The remaining notes are on the crystal's structure and ground state.", "The gap in r²SCAN is typically 20 to 30% too narrow, by our tests."], "values": {"infrared_active_lines": 21, "strongest_line_cm-1": 452, "its_intensity_km_per_mol": 541, "total_intensity_km_per_mol": 2207, "highest_polar_longitudinal_frequency_cm-1": 467, "lines": [{"frequency_cm-1": 55, "symmetry": "A (∥ b)", "relative_intensity": 0, "raman_active": true, "kinetic_energy": "Cd 68%, As 28%"}, {"frequency_cm-1": 184, "symmetry": "B (⊥ b)", "relative_intensity": 12, "raman_active": true, "kinetic_energy": "As 68%, Cd 21%"}, {"frequency_cm-1": 186, "symmetry": "A (∥ b)", "relative_intensity": 11, "raman_active": true, "kinetic_energy": "As 67%, Cd 23%"}, {"frequency_cm-1": 199, "symmetry": "B (⊥ b)", "relative_intensity": 16, "raman_active": true, "kinetic_energy": "As 82%"}, {"frequency_cm-1": 278, "symmetry": "B (⊥ b)", "relative_intensity": 21, "raman_active": true, "kinetic_energy": "P 88%"}, {"frequency_cm-1": 369, "symmetry": "B (⊥ b)", "relative_intensity": 49, "raman_active": true, "kinetic_energy": "Si 75%, As 24%", "motion": "stretches Si–As"}, {"frequency_cm-1": 384, "symmetry": "B (⊥ b)", "relative_intensity": 54, "raman_active": true, "kinetic_energy": "Si 83%, As 15%", "motion": "stretches Si–As"}, {"frequency_cm-1": 387, "symmetry": "A (∥ b)", "relative_intensity": 37, "raman_active": true, "kinetic_energy": "Si 85%", "motion": "stretches Si–As"}, {"frequency_cm-1": 426, "symmetry": "A (∥ b)", "relative_intensity": 69, "raman_active": true, "kinetic_energy": "Si 66%, P 31%", "motion": "stretches Si–P"}, {"frequency_cm-1": 452, "symmetry": "B (⊥ b)", "relative_intensity": 100, "raman_active": true, "kinetic_energy": "P 50%, Si 49%", "motion": "stretches Si–P"}], "all_absorbing_lines_cm-1": [55, 56, 79, 88, 119, 129, 184, 186, 187, 197, 199, 206, 258, 271, 278, 369, 376, 384, 387, 426, 452], "their_relative_intensities": [0, 0, 0, 2, 7, 11, 12, 11, 1, 8, 16, 0, 3, 2, 21, 49, 4, 54, 37, 69, 100]}, "structure": {"cell": {"a": 12.241, "b": 5.881, "c": 5.842, "beta": 117.92}, "sites": [["Cd", "4c", 0.1211, 0, 0.8629], ["Si", "4c", 0.123, 0.5133, 0.3782], ["As", "2a", 0, 0.3008, 0], ["As", "4c", 0.2497, 0.7608, 0.2889], ["P", "2b", 0, 0.7117, 0.5]], "relaxed_in": "r²SCAN", "starting_structure": "a calculated one from the Open Quantum Materials Database"}, "ground_state": {"method": "r²SCAN", "program": "dft", "energy_above_hull_meV_per_atom": 3, "magnetic_order": "none"}, "notes_on_the_results": {"notes": ["The Born charges, as means over directions and each element's atoms, are 2.13 for Cd, 2.10 for Si, −2.02 for As and −2.42 for P."]}, "run_times": {"this_property": ["r²SCAN DFPT Γ-point phonons, permittivity and Born charges with their ground state (8 atoms, 135 k-points, 320-point k-mesh for the field's response in a reduced basis): 6.2 min on 16 vCPUs (AMD EPYC)."]}}